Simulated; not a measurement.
{"formula": "Ni3VSe3S", "space_group": "R3m", "property": "orbital make-up of the electronic states", "method": {"name": "r²SCAN, with Löwdin's projections of the states", "program": "our DFT code", "known_error": "In our tests on 61 crystals, our DFT code and VASP agreed within 0.05 eV on a centre and 1 point on a share nine times in ten, but another choice of orbitals often changes a share by 10 to 60% of itself, and typically moves a centre by 0.1 eV, or by 0.3 for an early metal's d and 0.7 for a metal's p."}, "notes": ["Our DFT code projects the states on free atoms' orbitals, made orthogonal by Löwdin's method, and our own script averages over energy, so counts and shares are approximate.", "A shell's centre is the mean energy of the middle 80% of its filled states, over all its element's atoms, and its marks are the means around their 10% and 90% points. Its count includes its share of the bonds, so a formally empty shell has one too.", "Energies are from the Fermi level, and states are counted down to −12 eV, or −17 for V 3d, Se 4p and S 3p. A shell may have gaps between its marks, so its centre is a mean and needn't be a level. Weight in a distant band can pull a mark far out, and the centre too.", "Densities of states are of both spins, and are converged to about 5%, except beside narrow peaks and in dips. Those at the Fermi level are averaged over about 0.1 eV, so beside a steep edge they take in its tail.", "The rest of the states lies in shells that aren't named, such as most elements' outer s, or in no orbital, as between the atoms. Most metals' empty p shells aren't projected on, so their neighbours' counts and shares take in part of that weight.", "These states are calculated without spin–orbit coupling, which would split Se 4p.", "The remaining notes are on the crystal's structure and ground state.", "Without a U, r²SCAN can turn an insulating sulfide or selenide with moments into a metal, as r²SCAN did GaV₄S₈ in our tests, though most such metals had no gap in HSE06 either.", "r²SCAN can give a metal moments that are too large, or that the real one lacks, and can choose the wrong order."], "structure": {"cell": {"a": 7.578, "c": 9.413}, "sites": [["Ni", "9b", 0.1626, 0.8374, 0], ["V", "3a", 0, 0, 0.1703], ["Se", "9b", 0.1685, 0.8315, 0.2509], ["S", "3a", 0, 0, 0.9364]], "relaxed_in": "r²SCAN", "starting_structure": "a calculated one from the Open Quantum Materials Database"}, "values": {"filled_shells": {"Ni 3d": {"electrons_per_atom": 8.7, "centre_eV": -1.94, "lower_mark_eV": -4.2, "upper_mark_eV": -0.6}, "V 3d": {"electrons_per_atom": 4.0, "centre_eV": -2.5, "lower_mark_eV": -6.2, "upper_mark_eV": -0.6}, "Se 4p": {"electrons_per_atom": 4.5, "centre_eV": -3.94, "lower_mark_eV": -5.6, "upper_mark_eV": -1.4}, "S 3p": {"electrons_per_atom": 4.6, "centre_eV": -4.57, "lower_mark_eV": -5.9, "upper_mark_eV": -1.8}}, "states_at_the_fermi_level_per_eV_per_atom": 0.35, "mean_states_per_eV_per_atom_in_ranges_from_the_fermi_level": {"−1.5 to 0 eV": 1.2, "−0.3 to 0 eV": 0.41, "0 to 0.3 eV": 0.42, "0 to 1.5 eV": 0.33}, "shares_at_the_fermi_level_percent": {"Ni 3d": 65, "Se 4p": 17, "V 3d": 9, "S 3p": 5, "the rest": 4}, "states_at_the_fermi_level_per_eV_per_atom_of_its_element": {"Ni 3d": 0.6, "V 3d": 0.26, "Se 4p": 0.16, "S 3p": 0.13}}, "ground_state": {"method": "r²SCAN", "program": "our DFT code", "energy_above_hull_meV_per_atom": 18, "magnetic_order": "ferromagnetic"}, "notes_on_the_results": {"notes": ["Within 1.5 eV of the Fermi level the density of states, per eV and atom and averaged over about 0.1 eV, is highest (2.00) at −1.40 eV. It stays above half of that from −2.43 to −1.02 eV, which reaches beyond those 1.5 eV. Unaveraged, it is under 0.002, as in a gap or a very light band, from about +1.00 to +1.25 eV."]}, "run_times": {"this_property": ["Our DFT code, r²SCAN single point with density of states (8 atoms, 7×7×7 k-mesh, 12×12×12 k-mesh for the density of states, spin-polarised): 73 s on 16 vCPUs (AMD EPYC)."]}}